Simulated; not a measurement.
{"formula": "K3Y2NpTe6", "space_group": "C2/m", "property": "Bader charges", "method": {"name": "r²SCAN+rVV10, with Bader's analysis of the density", "program": "our DFT code", "known_error": "In our tests on over 100 crystals, our DFT code's and VASP's mean charges of an element differed by 0.01 e in the median, and by about 0.3 e at most, in perchlorates, where our DFT code's match a calculation with all the electrons."}, "notes": ["A Bader charge is not an oxidation state: in a salt it's usually smaller, and in an alloy it also counts how the atoms share the space.", "Our own script averages the atoms' charges, and gives any maximum of the density on a bond between two like atoms of a non-metal or metalloid to those atoms.", "The values leave out spin–orbit coupling.", "The remaining notes are on the crystal's structure and ground state.", "A partly filled 5f shell has several states in r²SCAN, and a calculation can end in one that is up to 0.1 eV per atom above the lowest, with another gap and another ranking of the magnetic orders.", "The ground state's moments on neptunium are the spins alone, without the orbital moments that spin–orbit coupling brings. The real moments on neptunium, and their order, may be quite different, or they may vanish.", "With moments on an open 5f shell, the gap in r²SCAN+rVV10 was typically one to two thirds of HSE06's in our tests, both without spin–orbit coupling, which may narrow them.", "With spin–orbit coupling a gap in r²SCAN+rVV10 is usually too narrow, so it needn't be nearer the real one than the gap without.", "r²SCAN+rVV10 can choose the wrong magnetic order, or give one to a crystal that really has none."], "caution": "The crystal's structure or ground state is in some doubt; see the notes after the results.", "structure": {"cell": {"a": 7.815, "b": 13.497, "c": 8.502, "beta": 107.73}, "sites": [["K", "2a", 0, 0, 0], ["K", "4g", 0, 0.3352, 0], ["Y", "4h", 0, 0.1667, 0.5], ["Np", "2d", 0, 0.5, 0.5], ["Te", "4i", 0.2311, 0, 0.7129], ["Te", "8j", 0.2415, 0.3305, 0.7138]], "relaxed_in": "r²SCAN+rVV10", "starting_structure": "a calculated one from the Alexandria database"}, "values": {"mean_charges_e": {"K": 0.79, "Y": 1.88, "Np": 1.69, "Te": -1.31}, "mean_basin_volumes_Å3": {"K": 22.3, "Y": 16.7, "Np": 23.9, "Te": 50.5}}, "ground_state": {"method": "r²SCAN+rVV10", "program": "our DFT code", "energy_above_hull_meV_per_atom": 0, "magnetic_order": "ferromagnetic", "kind_of_order_is_decided_in_this_method": false}, "notes_on_the_results": {"notes": ["The remaining notes are on the crystal's structure and ground state.", "The magnetic order is undecided, since the lowest states are too close to rank with confidence.", "The gap depends on the order: in r²SCAN+rVV10 and on the same k-points, another state, with opposed spins and no net moment, has a gap that is 0.20 eV wider."]}, "run_times": {"this_property": ["Our DFT code, r²SCAN+rVV10 single point with Bader charges (12 atoms, 120 k-points, spin-polarised): 2.4 min on 16 vCPUs (Intel Xeon)."]}}